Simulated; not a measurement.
{"formula": "Ta2Pt3S8", "space_group": "Pbam", "property": "spin–orbit splittings at the band edges", "method": {"name": "r²SCAN with spin–orbit coupling", "program": "dft", "known_error": "In our tests on 11 semiconductors with no atom heavier than tellurium, r²SCAN's split-off energies were typically 5% under the measured ones (in Carrier and Wei, arXiv:cond-mat/0403409), while its gaps are usually too narrow, and its spin splittings have had only one test against measurement (Sakano et al., arXiv:1205.3005)."}, "notes": ["The bands, and so the gap, were made self-consistent with spin–orbit coupling, with no atom moved.", "The crystal has an inversion, which with time reversal keeps every level twofold, so no band's spins are split.", "Coordinates of k are in the reciprocal axes of the conventional cell."], "structure": {"cell": {"a": 10.618, "b": 14.634, "c": 3.46}, "sites": [["Pt", "2a", 0, 0, 0], ["Pt", "4g", 0.1416, 0.2751, 0], ["Ta", "4h", 0.199, 0.8761, 0.5], ["S", "4g", 0.0321, 0.8427, 0], ["S", "4g", 0.2204, 0.9982, 0], ["S", "4h", 0.0703, 0.372, 0.5], ["S", "4h", 0.2362, 0.7107, 0.5]], "relaxed_in": "r²SCAN", "starting_structure": "a calculated one from the Materials Project"}, "values": {"r²SCAN_gap_without_the_coupling_eV": 0.89, "r²SCAN_gap_with_the_coupling_eV": 0.8, "valence_top_at": "near k = (0.08, 0, 0)", "conduction_bottom_at": "zone-boundary point k = (0, 0, 0.5)", "valence_spin_splitting_meV": 0, "valence_spin_splitting_coefficient_α_eV_Å": 0, "conduction_spin_splitting_meV": 0, "conduction_spin_splitting_coefficient_α_eV_Å": 0}, "ground_state": {"method": "r²SCAN", "program": "dft", "energy_above_hull_meV_per_atom": 0, "magnetic_order": "none"}, "notes_on_the_results": {"notes": ["Without the coupling, neither edge is a threefold level that lies clear of the other bands, so no split-off energy is given.", "The remaining notes are on the crystal's structure and ground state.", "At its size, the gap in r²SCAN is typically 20 to 40% too narrow, by our tests, and can be under half the real one."]}, "run_times": {"this_property": ["r²SCAN+SOC single point with band energies (26 atoms, 32 k-points, with a search for the band edges over many further k-points): 62 s on 16 vCPUs (AMD EPYC)."]}}